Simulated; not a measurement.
{"formula": "Eu3MgTa2O9", "space_group": "P-3m1", "property": "Mössbauer parameters", "of": {"nucleus": "151Eu"}, "method": {"name": "r²SCAN", "program": "dft", "known_error": "In our tests its isomer shifts missed 26 measured ones by 1.3 mm/s on average, of a range of 14."}, "notes": ["The parameters are for atoms at rest. Velocities are for the γ ray of 21.54 keV. The coupling is eQVzz, for the ground level's tabulated quadrupole moment Q of +903 mb (Stone, IAEA, INDC(NDS)-0833, 2021). A site's number counts its element's sites in the structure's order.", "The isomer shift is against EuF₃, from the density at the nucleus by a straight line that is fitted to the measured shifts of 26 sites. It spreads the shifts of Eu(II) about half as widely again as they are measured. For Eu(III) it has held only in oxides and a fluoride. Beside Cl and Br, r²SCAN left that ion partly divalent, and its shift 4 mm/s too low. We haven't compared this nucleus's calculated couplings with measured ones.", "Spin–orbit coupling is left out, which can move the gradients at and beside Eu and Ta. In our tests it moved some heavy elements' by next to nothing, and Bi's in Bi₂Se₃ by over half.", "The gradients are those of the magnetic state, whose order, uneven filling of the orbitals or slight distortion can give a site a gradient or an asymmetry that the structure's symmetry forbids.", "The line was fitted to shifts from −13.6 to +0.8 mm/s, so one outside that range may be further off.", "The remaining notes are on the crystal's structure and ground state.", "r²SCAN can make the volume of a compound of divalent Eu 5% too small.", "r²SCAN puts europium's filled 4f states too high, so the real gap may be much wider than r²SCAN's.", "With spin–orbit coupling a gap in r²SCAN is usually too narrow, so it needn't be nearer the real one than the gap without.", "r²SCAN can choose the wrong magnetic order, or give one to a crystal that really has none."], "caution": "The crystal's structure or ground state is in some doubt; see the notes after the results.", "structure": {"cell": {"a": 5.643, "c": 6.938}, "sites": [["Eu", "1a", 0, 0, 0], ["Eu", "2d", "1/3", "2/3", 0.3408], ["Mg", "1b", 0, 0, 0.5], ["Ta", "2d", "1/3", "2/3", 0.8218], ["O", "3e", 0.5, 0, 0], ["O", "6i", 0.1687, 0.8313, 0.671]], "relaxed_in": "r²SCAN", "starting_structure": "a calculated one from the Open Quantum Materials Database"}, "values": {"sites": {"Eu1": {"isomer_shift_mm_per_s": -14.3, "quadrupole_coupling_mm_per_s": -3.95, "Vzz_1e21_V_per_m2": -3.15, "asymmetry": 0, "Vzz_axis": "along c"}, "Eu2": {"isomer_shift_mm_per_s": -14.3, "quadrupole_coupling_mm_per_s": 2.54, "Vzz_1e21_V_per_m2": 2.02, "asymmetry": 0, "Vzz_axis": "along c"}}, "mean_isomer_shift_mm_per_s": -14.3}, "ground_state": {"method": "r²SCAN", "program": "dft", "energy_above_hull_meV_per_atom": 4, "magnetic_order": "ferromagnetic"}, "notes_on_the_results": {"notes": ["No hyperfine field is given, since in our tests at Eu and Gd its contact part was 3 to 8 times the whole measured field.", "The remaining notes are on the crystal's structure and ground state.", "Going by its formulas, the lowest mixture of competing phases holds more trivalent Eu than the crystal does. r²SCAN binds that ion too weakly, and so puts the crystal too low against that mixture."]}, "run_times": {"this_property": ["r²SCAN single point with electric field gradients (15 atoms, 288 k-points, spin-polarised): 10 s on 16 vCPUs (AMD EPYC)."]}}